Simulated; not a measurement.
{"series": "A free film of ZrO2 with faces that come from the fluorite cube's {110}, 8 layers of cations thick, at its crystal's own lattice, with 1 × (HF taken up) on each face of the cell", "what_changes": "the phase and its face", "about": "These values are gathered from the members' own records, and the series may have further members that aren't given here. A pair of members is compared in the methods that have both. The methods disagree on it if two put it in opposite orders, each by more than any stated margin, and it's otherwise too close to tell if one is within that margin. Signs are counted likewise. A percentage is null where the mean size is within the margin. Agreement between methods doesn't show that they're right.", "quantities": [{"quantity": "the mean surface energy of its two faces, against free HF at 0 K, in J/m²", "methods_and_checks": ["Single points, in VASP unless another code is named, on r²SCAN+rVV10 structures that the learned potential PET-MAD searched, at 0 K with static nuclei. One-shot HSE06 is HSE06's energy and levels on r²SCAN+rVV10's orbitals, without self-consistency. It hasn't been checked against measurements. A search with twice the effort, from another seed, found a lower form, by over 0.02 J/m², in 3 of 34 films with an ending or moved ions that keep their phase. The largest gain was 0.09 J/m², or 8% of their mean surface energy. The records give the forms so found, but a film with no such start may have missed as much."], "members": [{"member": "monoclinic (P2₁/c), (-101)", "r²SCAN+rVV10": 0.566, "r²SCAN": 0.361, "PBEsol": 0.347, "LDA": 0.468, "one-shot HSE06": 0.28}, {"member": "monoclinic (P2₁/c), (011)", "r²SCAN+rVV10": 0.603, "r²SCAN": 0.419, "PBEsol": 0.397, "LDA": 0.486, "one-shot HSE06": 0.343}, {"member": "monoclinic (P2₁/c), (110)", "r²SCAN+rVV10": 0.685, "r²SCAN": 0.499, "PBEsol": 0.454, "LDA": 0.543, "one-shot HSE06": 0.421}, {"member": "polar orthorhombic (Pca2₁), (011)", "note": "A film that we count as having left this phase is 0.13 J/m² lower in r²SCAN+rVV10. Its faces have over 11 μC/cm² of uncancelled charge. Any faces with which it leaves its phase are passed over, so its faces needn't be those that it has at other thicknesses. The bare film that its change counts from is only metastable, 0.37 J/m² over one that has left the phase, in r²SCAN+rVV10."}, {"member": "polar orthorhombic (Pca2₁), (101)", "note": "A film that we count as having left this phase is 0.18 J/m² lower in r²SCAN+rVV10. Its faces have over 11 μC/cm² of uncancelled charge. Any faces with which it leaves its phase are passed over, so its faces needn't be those that it has at other thicknesses. The bare film that its change counts from is only metastable, 0.24 J/m² over one that has left the phase, in r²SCAN+rVV10."}, {"member": "polar orthorhombic (Pca2₁), (110)", "r²SCAN+rVV10": 0.671, "r²SCAN": 0.475, "PBEsol": 0.439, "LDA": 0.523, "one-shot HSE06": 0.4, "HSE06": 0.397}, {"member": "tetragonal (P4₂/nmc), (100)", "r²SCAN+rVV10": 0.663, "r²SCAN": 0.46, "PBEsol": 0.425, "LDA": 0.538, "one-shot HSE06": 0.39}, {"member": "tetragonal (P4₂/nmc), (112)", "note": "A film that we count as having left this phase is 0.10 J/m² lower in r²SCAN+rVV10. Any faces with which it leaves its phase are passed over, so its faces needn't be those that it has at other thicknesses. The bare film that its change counts from is only metastable, 0.11 J/m² over one that has left the phase, in r²SCAN+rVV10.", "r²SCAN+rVV10": 0.685, "r²SCAN": 0.463, "PBEsol": 0.423, "LDA": 0.572, "one-shot HSE06": 0.361}], "agreement": {"margin": 0.02, "all methods": {"on_each_member's_sign": {"agree": 6, "disagree": 0}, "on_each_pair's_order": {"agree": 7, "disagree": 3, "too_close_to_tell": 5}}, "r²SCAN against r²SCAN+rVV10": {"on_each_member's_sign": {"agree": 6, "disagree": 0}, "on_each_pair's_order": {"agree": 10, "disagree": 0, "too_close_to_tell": 5}, "mean_difference": -0.199, "mean_absolute_difference_as_percent_of_the_mean_size": 30.9, "mean_absolute_difference_in_changes_between_members_as_percent_of_their_mean_size": 29.9}, "PBEsol against r²SCAN+rVV10": {"on_each_member's_sign": {"agree": 6, "disagree": 0}, "on_each_pair's_order": {"agree": 10, "disagree": 0, "too_close_to_tell": 5}, "mean_difference": -0.231, "mean_absolute_difference_as_percent_of_the_mean_size": 35.8, "mean_absolute_difference_in_changes_between_members_as_percent_of_their_mean_size": 39.8}, "LDA against r²SCAN+rVV10": {"on_each_member's_sign": {"agree": 6, "disagree": 0}, "on_each_pair's_order": {"agree": 9, "disagree": 0, "too_close_to_tell": 6}, "mean_difference": -0.124, "mean_absolute_difference_as_percent_of_the_mean_size": 19.2, "mean_absolute_difference_in_changes_between_members_as_percent_of_their_mean_size": 40.6}, "one-shot HSE06 against r²SCAN+rVV10": {"on_each_member's_sign": {"agree": 6, "disagree": 0}, "on_each_pair's_order": {"agree": 9, "disagree": 1, "too_close_to_tell": 5}, "mean_difference": -0.28, "mean_absolute_difference_as_percent_of_the_mean_size": 43.3, "mean_absolute_difference_in_changes_between_members_as_percent_of_their_mean_size": 45.7}}}, {"quantity": "the film's energy over the compound's usual crystal, against free HF at 0 K, in meV per cation", "methods_and_checks": ["Single points, in VASP unless another code is named, on r²SCAN+rVV10 structures that the learned potential PET-MAD searched, at 0 K with static nuclei. One-shot HSE06 is HSE06's energy and levels on r²SCAN+rVV10's orbitals, without self-consistency. It hasn't been checked against measurements. A search with twice the effort, from another seed, found a lower form, by over 0.02 J/m², in 3 of 34 films with an ending or moved ions that keep their phase. The largest gain was 0.09 J/m², or 8% of their mean surface energy. The records give the forms so found, but a film with no such start may have missed as much."], "members": [{"member": "monoclinic (P2₁/c), (-101)", "r²SCAN+rVV10": 156.1, "r²SCAN": 99.7, "PBEsol": 95.7, "LDA": 129.2, "one-shot HSE06": 77.3}, {"member": "monoclinic (P2₁/c), (011)", "r²SCAN+rVV10": 178.4, "r²SCAN": 123.9, "PBEsol": 117.5, "LDA": 143.9, "one-shot HSE06": 101.6}, {"member": "monoclinic (P2₁/c), (110)", "r²SCAN+rVV10": 206.0, "r²SCAN": 150.0, "PBEsol": 136.4, "LDA": 163.3, "one-shot HSE06": 126.5}, {"member": "polar orthorhombic (Pca2₁), (011)", "note": "A film that we count as having left this phase is 0.13 J/m² lower in r²SCAN+rVV10. Its faces have over 11 μC/cm² of uncancelled charge. Any faces with which it leaves its phase are passed over, so its faces needn't be those that it has at other thicknesses. The bare film that its change counts from is only metastable, 0.37 J/m² over one that has left the phase, in r²SCAN+rVV10.", "r²SCAN+rVV10": 286.4, "r²SCAN": 240.3, "PBEsol": 227.9, "LDA": 248.1, "one-shot HSE06": 229.5}, {"member": "polar orthorhombic (Pca2₁), (101)", "note": "A film that we count as having left this phase is 0.18 J/m² lower in r²SCAN+rVV10. Its faces have over 11 μC/cm² of uncancelled charge. Any faces with which it leaves its phase are passed over, so its faces needn't be those that it has at other thicknesses. The bare film that its change counts from is only metastable, 0.24 J/m² over one that has left the phase, in r²SCAN+rVV10.", "r²SCAN+rVV10": 297.8, "r²SCAN": 252.5, "PBEsol": 245.5, "LDA": 264.8, "one-shot HSE06": 241.1}, {"member": "polar orthorhombic (Pca2₁), (110)", "r²SCAN+rVV10": 229.2, "r²SCAN": 187.8, "PBEsol": 179.6, "LDA": 191.8, "one-shot HSE06": 178.4, "HSE06": 177.9}, {"member": "tetragonal (P4₂/nmc), (100)", "r²SCAN+rVV10": 254.4, "r²SCAN": 214.1, "PBEsol": 202.6, "LDA": 211.9, "one-shot HSE06": 210.6}, {"member": "tetragonal (P4₂/nmc), (112)", "note": "A film that we count as having left this phase is 0.10 J/m² lower in r²SCAN+rVV10. Any faces with which it leaves its phase are passed over, so its faces needn't be those that it has at other thicknesses. The bare film that its change counts from is only metastable, 0.11 J/m² over one that has left the phase, in r²SCAN+rVV10.", "r²SCAN+rVV10": 258.4, "r²SCAN": 213.4, "PBEsol": 200.7, "LDA": 219.9, "one-shot HSE06": 200.9}], "agreement": {"margin": 3.0, "all methods": {"on_each_member's_sign": {"agree": 8, "disagree": 0}, "on_each_pair's_order": {"agree": 27, "disagree": 1}}, "r²SCAN against r²SCAN+rVV10": {"on_each_member's_sign": {"agree": 8, "disagree": 0}, "on_each_pair's_order": {"agree": 27, "disagree": 0, "too_close_to_tell": 1}, "mean_difference": -48.1, "mean_absolute_difference_as_percent_of_the_mean_size": 20.6, "mean_absolute_difference_in_changes_between_members_as_percent_of_their_mean_size": 12.5}, "PBEsol against r²SCAN+rVV10": {"on_each_member's_sign": {"agree": 8, "disagree": 0}, "on_each_pair's_order": {"agree": 27, "disagree": 0, "too_close_to_tell": 1}, "mean_difference": -57.6, "mean_absolute_difference_as_percent_of_the_mean_size": 24.7, "mean_absolute_difference_in_changes_between_members_as_percent_of_their_mean_size": 12.3}, "LDA against r²SCAN+rVV10": {"on_each_member's_sign": {"agree": 8, "disagree": 0}, "on_each_pair's_order": {"agree": 28, "disagree": 0}, "mean_difference": -36.7, "mean_absolute_difference_as_percent_of_the_mean_size": 15.7, "mean_absolute_difference_in_changes_between_members_as_percent_of_their_mean_size": 10.0}, "one-shot HSE06 against r²SCAN+rVV10": {"on_each_member's_sign": {"agree": 8, "disagree": 0}, "on_each_pair's_order": {"agree": 27, "disagree": 1}, "mean_difference": -62.6, "mean_absolute_difference_as_percent_of_the_mean_size": 26.8, "mean_absolute_difference_in_changes_between_members_as_percent_of_their_mean_size": 26.3}}}, {"quantity": "the film's gap, in eV", "methods_and_checks": ["Single points, in VASP unless another code is named, on r²SCAN+rVV10 structures that the learned potential PET-MAD searched, at 0 K with static nuclei. One-shot HSE06 is HSE06's energy and levels on r²SCAN+rVV10's orbitals, without self-consistency. The crystals' ionisation energies in HSE06, one-shot or self-consistent, against 9 from photoemission on oxides and GaN: 7% off on average (our mark is 10%), and 3 are too large in size; the changes between them are 71% off (mark 50%), and 24 of 27 go the right way. This missed our marks. A search with twice the effort, from another seed, found a lower form, by over 0.02 J/m², in 3 of 34 films with an ending or moved ions that keep their phase. The largest gain was 0.09 J/m², or 8% of their mean surface energy. The records give the forms so found, but a film with no such start may have missed as much. With hydrogen on the faces, the levels depend on which of several nearly tied arrangements is lowest. In 33 of our first 94 watered films with several forms, those within 0.1 eV of each other differed by over 0.5 eV in the vacuum's step, and by up to 1.9 eV, or 30% of an ionisation energy. One-shot gaps are wider than self-consistent ones by 10% in TiO2, 32% in CeO2, and within 5% of them in our other compounds that had both."], "members": [{"member": "monoclinic (P2₁/c), (-101)", "r²SCAN+rVV10": 4.28, "one-shot HSE06": 5.45}, {"member": "monoclinic (P2₁/c), (011)", "r²SCAN+rVV10": 4.28, "one-shot HSE06": 5.47}, {"member": "monoclinic (P2₁/c), (110)", "r²SCAN+rVV10": 4.27, "one-shot HSE06": 5.47}, {"member": "polar orthorhombic (Pca2₁), (011)", "note": "A film that we count as having left this phase is 0.13 J/m² lower in r²SCAN+rVV10. Its faces have over 11 μC/cm² of uncancelled charge. Any faces with which it leaves its phase are passed over, so its faces needn't be those that it has at other thicknesses. The bare film that its change counts from is only metastable, 0.37 J/m² over one that has left the phase, in r²SCAN+rVV10.", "r²SCAN+rVV10": 3.39, "one-shot HSE06": 4.6}, {"member": "polar orthorhombic (Pca2₁), (101)", "note": "A film that we count as having left this phase is 0.18 J/m² lower in r²SCAN+rVV10. Its faces have over 11 μC/cm² of uncancelled charge. Any faces with which it leaves its phase are passed over, so its faces needn't be those that it has at other thicknesses. The bare film that its change counts from is only metastable, 0.24 J/m² over one that has left the phase, in r²SCAN+rVV10.", "r²SCAN+rVV10": 3.12, "one-shot HSE06": 4.36}, {"member": "polar orthorhombic (Pca2₁), (110)", "r²SCAN+rVV10": 4.37, "one-shot HSE06": 5.6, "HSE06": 5.5}, {"member": "tetragonal (P4₂/nmc), (100)", "r²SCAN+rVV10": 4.55, "one-shot HSE06": 5.77}, {"member": "tetragonal (P4₂/nmc), (112)", "note": "A film that we count as having left this phase is 0.10 J/m² lower in r²SCAN+rVV10. Any faces with which it leaves its phase are passed over, so its faces needn't be those that it has at other thicknesses. The bare film that its change counts from is only metastable, 0.11 J/m² over one that has left the phase, in r²SCAN+rVV10.", "r²SCAN+rVV10": 4.46, "one-shot HSE06": 5.72}], "agreement": {"margin": 0.05, "all methods": {"on_each_member's_sign": {"agree": 8, "disagree": 0}, "on_each_pair's_order": {"agree": 24, "disagree": 0, "too_close_to_tell": 4}}, "one-shot HSE06 against r²SCAN+rVV10": {"on_each_member's_sign": {"agree": 8, "disagree": 0}, "on_each_pair's_order": {"agree": 24, "disagree": 0, "too_close_to_tell": 4}, "mean_difference": 1.21, "mean_absolute_difference_as_percent_of_the_mean_size": 29.7, "mean_absolute_difference_in_changes_between_members_as_percent_of_their_mean_size": 6.3}}}, {"quantity": "the crystal's ionisation energy through the film's faces, as their mean, in eV", "methods_and_checks": ["Single points, in VASP unless another code is named, on r²SCAN+rVV10 structures that the learned potential PET-MAD searched, at 0 K with static nuclei. One-shot HSE06 is HSE06's energy and levels on r²SCAN+rVV10's orbitals, without self-consistency. The crystals' ionisation energies in HSE06, one-shot or self-consistent, against 9 from photoemission on oxides and GaN: 7% off on average (our mark is 10%), and 3 are too large in size; the changes between them are 71% off (mark 50%), and 24 of 27 go the right way. This missed our marks. A search with twice the effort, from another seed, found a lower form, by over 0.02 J/m², in 3 of 34 films with an ending or moved ions that keep their phase. The largest gain was 0.09 J/m², or 8% of their mean surface energy. The records give the forms so found, but a film with no such start may have missed as much. With hydrogen on the faces, the levels depend on which of several nearly tied arrangements is lowest. In 33 of our first 94 watered films with several forms, those within 0.1 eV of each other differed by over 0.5 eV in the vacuum's step, and by up to 1.9 eV, or 30% of an ionisation energy. One-shot gaps are wider than self-consistent ones by 10% in TiO2, 32% in CeO2, and within 5% of them in our other compounds that had both."], "members": [{"member": "monoclinic (P2₁/c), (-101)", "r²SCAN+rVV10": 7.62, "one-shot HSE06": 8.35}, {"member": "monoclinic (P2₁/c), (011)", "r²SCAN+rVV10": 7.58, "one-shot HSE06": 8.31}, {"member": "monoclinic (P2₁/c), (110)", "r²SCAN+rVV10": 7.65, "one-shot HSE06": 8.38}, {"member": "polar orthorhombic (Pca2₁), (011)", "note": "A film that we count as having left this phase is 0.13 J/m² lower in r²SCAN+rVV10. Its faces have over 11 μC/cm² of uncancelled charge. Any faces with which it leaves its phase are passed over, so its faces needn't be those that it has at other thicknesses. The bare film that its change counts from is only metastable, 0.37 J/m² over one that has left the phase, in r²SCAN+rVV10."}, {"member": "polar orthorhombic (Pca2₁), (101)", "note": "A film that we count as having left this phase is 0.18 J/m² lower in r²SCAN+rVV10. Its faces have over 11 μC/cm² of uncancelled charge. Any faces with which it leaves its phase are passed over, so its faces needn't be those that it has at other thicknesses. The bare film that its change counts from is only metastable, 0.24 J/m² over one that has left the phase, in r²SCAN+rVV10."}, {"member": "polar orthorhombic (Pca2₁), (110)", "r²SCAN+rVV10": 7.53, "one-shot HSE06": 8.27, "HSE06": 8.29}, {"member": "tetragonal (P4₂/nmc), (100)", "r²SCAN+rVV10": 7.69, "one-shot HSE06": 8.4}, {"member": "tetragonal (P4₂/nmc), (112)", "note": "A film that we count as having left this phase is 0.10 J/m² lower in r²SCAN+rVV10. Any faces with which it leaves its phase are passed over, so its faces needn't be those that it has at other thicknesses. The bare film that its change counts from is only metastable, 0.11 J/m² over one that has left the phase, in r²SCAN+rVV10.", "r²SCAN+rVV10": 8.6, "one-shot HSE06": 9.32}], "agreement": {"margin": 0.05, "all methods": {"on_each_member's_sign": {"agree": 6, "disagree": 0}, "on_each_pair's_order": {"agree": 10, "disagree": 0, "too_close_to_tell": 5}}, "one-shot HSE06 against r²SCAN+rVV10": {"on_each_member's_sign": {"agree": 6, "disagree": 0}, "on_each_pair's_order": {"agree": 10, "disagree": 0, "too_close_to_tell": 5}, "mean_difference": 0.727, "mean_absolute_difference_as_percent_of_the_mean_size": 9.3, "mean_absolute_difference_in_changes_between_members_as_percent_of_their_mean_size": 3.2}}}, {"quantity": "the energy of the change from the bare film, against free HF at 0 K, in eV for each (HF taken up)", "methods_and_checks": ["Single points, in VASP unless another code is named, on r²SCAN+rVV10 structures that the learned potential PET-MAD searched, at 0 K with static nuclei. One-shot HSE06 is HSE06's energy and levels on r²SCAN+rVV10's orbitals, without self-consistency. It hasn't been checked against measurements. A search with twice the effort, from another seed, found a lower form, by over 0.02 J/m², in 3 of 34 films with an ending or moved ions that keep their phase. The largest gain was 0.09 J/m², or 8% of their mean surface energy. The records give the forms so found, but a film with no such start may have missed as much."], "members": [{"member": "monoclinic (P2₁/c), (-101)", "r²SCAN+rVV10": -2.404, "r²SCAN": -2.438, "PBEsol": -2.197, "LDA": -2.316, "one-shot HSE06": -2.401}, {"member": "monoclinic (P2₁/c), (011)", "r²SCAN+rVV10": -2.838, "r²SCAN": -2.771, "PBEsol": -2.589, "LDA": -2.848, "one-shot HSE06": -2.706}, {"member": "monoclinic (P2₁/c), (110)", "r²SCAN+rVV10": -2.469, "r²SCAN": -2.388, "PBEsol": -2.211, "LDA": -2.454, "one-shot HSE06": -2.289}, {"member": "polar orthorhombic (Pca2₁), (011)", "note": "A film that we count as having left this phase is 0.13 J/m² lower in r²SCAN+rVV10. Its faces have over 11 μC/cm² of uncancelled charge. Any faces with which it leaves its phase are passed over, so its faces needn't be those that it has at other thicknesses. The bare film that its change counts from is only metastable, 0.37 J/m² over one that has left the phase, in r²SCAN+rVV10.", "r²SCAN+rVV10": -2.561, "r²SCAN": -2.468, "PBEsol": -2.31, "LDA": -2.591, "one-shot HSE06": -2.364}, {"member": "polar orthorhombic (Pca2₁), (101)", "note": "A film that we count as having left this phase is 0.18 J/m² lower in r²SCAN+rVV10. Its faces have over 11 μC/cm² of uncancelled charge. Any faces with which it leaves its phase are passed over, so its faces needn't be those that it has at other thicknesses. The bare film that its change counts from is only metastable, 0.24 J/m² over one that has left the phase, in r²SCAN+rVV10.", "r²SCAN+rVV10": -2.856, "r²SCAN": -2.779, "PBEsol": -2.583, "LDA": -2.884, "one-shot HSE06": -2.69}, {"member": "polar orthorhombic (Pca2₁), (110)", "r²SCAN+rVV10": -2.818, "r²SCAN": -2.734, "PBEsol": -2.523, "LDA": -2.782, "one-shot HSE06": -2.625, "HSE06": -2.627}, {"member": "tetragonal (P4₂/nmc), (112)", "note": "A film that we count as having left this phase is 0.10 J/m² lower in r²SCAN+rVV10. Any faces with which it leaves its phase are passed over, so its faces needn't be those that it has at other thicknesses. The bare film that its change counts from is only metastable, 0.11 J/m² over one that has left the phase, in r²SCAN+rVV10.", "r²SCAN+rVV10": -2.826, "r²SCAN": -2.754, "PBEsol": -2.636, "LDA": -2.919, "one-shot HSE06": -2.705}], "agreement": {"margin": 0.03, "all methods": {"on_each_member's_sign": {"agree": 7, "disagree": 0}, "on_each_pair's_order": {"agree": 14, "disagree": 2, "too_close_to_tell": 5}}, "r²SCAN against r²SCAN+rVV10": {"on_each_member's_sign": {"agree": 7, "disagree": 0}, "on_each_pair's_order": {"agree": 14, "disagree": 1, "too_close_to_tell": 6}, "mean_difference": 0.0629, "mean_absolute_difference_as_percent_of_the_mean_size": 2.7, "mean_absolute_difference_in_changes_between_members_as_percent_of_their_mean_size": 18.0}, "PBEsol against r²SCAN+rVV10": {"on_each_member's_sign": {"agree": 7, "disagree": 0}, "on_each_pair's_order": {"agree": 15, "disagree": 0, "too_close_to_tell": 6}, "mean_difference": 0.246, "mean_absolute_difference_as_percent_of_the_mean_size": 9.2, "mean_absolute_difference_in_changes_between_members_as_percent_of_their_mean_size": 19.3}, "LDA against r²SCAN+rVV10": {"on_each_member's_sign": {"agree": 7, "disagree": 0}, "on_each_pair's_order": {"agree": 16, "disagree": 0, "too_close_to_tell": 5}, "mean_difference": -0.00314, "mean_absolute_difference_as_percent_of_the_mean_size": 1.6, "mean_absolute_difference_in_changes_between_members_as_percent_of_their_mean_size": 30.4}, "one-shot HSE06 against r²SCAN+rVV10": {"on_each_member's_sign": {"agree": 7, "disagree": 0}, "on_each_pair's_order": {"agree": 14, "disagree": 2, "too_close_to_tell": 5}, "mean_difference": 0.142, "mean_absolute_difference_as_percent_of_the_mean_size": 5.3, "mean_absolute_difference_in_changes_between_members_as_percent_of_their_mean_size": 32.8}}}, {"quantity": "the mean surface stress, in N/m", "methods_and_checks": ["Single points, in VASP unless another code is named, on r²SCAN+rVV10 structures that the learned potential PET-MAD searched, at 0 K with static nuclei. One-shot HSE06 is HSE06's energy and levels on r²SCAN+rVV10's orbitals, without self-consistency. It hasn't been checked against measurements. A search with twice the effort, from another seed, found a lower form, by over 0.02 J/m², in 3 of 34 films with an ending or moved ions that keep their phase. The largest gain was 0.09 J/m², or 8% of their mean surface energy. The records give the forms so found, but a film with no such start may have missed as much."], "members": [{"member": "monoclinic (P2₁/c), (-101)", "r²SCAN+rVV10": 1.36}, {"member": "monoclinic (P2₁/c), (011)", "r²SCAN+rVV10": -0.1}, {"member": "monoclinic (P2₁/c), (110)", "r²SCAN+rVV10": -0.45}, {"member": "polar orthorhombic (Pca2₁), (011)", "note": "A film that we count as having left this phase is 0.13 J/m² lower in r²SCAN+rVV10. Its faces have over 11 μC/cm² of uncancelled charge. Any faces with which it leaves its phase are passed over, so its faces needn't be those that it has at other thicknesses. The bare film that its change counts from is only metastable, 0.37 J/m² over one that has left the phase, in r²SCAN+rVV10."}, {"member": "polar orthorhombic (Pca2₁), (101)", "note": "A film that we count as having left this phase is 0.18 J/m² lower in r²SCAN+rVV10. Its faces have over 11 μC/cm² of uncancelled charge. Any faces with which it leaves its phase are passed over, so its faces needn't be those that it has at other thicknesses. The bare film that its change counts from is only metastable, 0.24 J/m² over one that has left the phase, in r²SCAN+rVV10."}, {"member": "polar orthorhombic (Pca2₁), (110)", "r²SCAN+rVV10": -0.4}, {"member": "tetragonal (P4₂/nmc), (100)", "r²SCAN+rVV10": 0.8}, {"member": "tetragonal (P4₂/nmc), (112)", "note": "A film that we count as having left this phase is 0.10 J/m² lower in r²SCAN+rVV10. Any faces with which it leaves its phase are passed over, so its faces needn't be those that it has at other thicknesses. The bare film that its change counts from is only metastable, 0.11 J/m² over one that has left the phase, in r²SCAN+rVV10.", "r²SCAN+rVV10": 0.41}]}, {"quantity": "the vacuum's level beside the polarisation's negative face, over that beside its positive one, in eV", "methods_and_checks": ["Single points, in VASP unless another code is named, on r²SCAN+rVV10 structures that the learned potential PET-MAD searched, at 0 K with static nuclei. One-shot HSE06 is HSE06's energy and levels on r²SCAN+rVV10's orbitals, without self-consistency. It hasn't been checked against measurements. A search with twice the effort, from another seed, found a lower form, by over 0.02 J/m², in 3 of 34 films with an ending or moved ions that keep their phase. The largest gain was 0.09 J/m², or 8% of their mean surface energy. The records give the forms so found, but a film with no such start may have missed as much. With hydrogen on the faces, the levels depend on which of several nearly tied arrangements is lowest. In 33 of our first 94 watered films with several forms, those within 0.1 eV of each other differed by over 0.5 eV in the vacuum's step, and by up to 1.9 eV, or 30% of an ionisation energy."], "members": [{"member": "polar orthorhombic (Pca2₁), (011)", "note": "A film that we count as having left this phase is 0.13 J/m² lower in r²SCAN+rVV10. Its faces have over 11 μC/cm² of uncancelled charge. Any faces with which it leaves its phase are passed over, so its faces needn't be those that it has at other thicknesses. The bare film that its change counts from is only metastable, 0.37 J/m² over one that has left the phase, in r²SCAN+rVV10.", "r²SCAN+rVV10": 1.79, "r²SCAN": 1.8, "PBEsol": 1.64, "LDA": 1.67}, {"member": "polar orthorhombic (Pca2₁), (101)", "note": "A film that we count as having left this phase is 0.18 J/m² lower in r²SCAN+rVV10. Its faces have over 11 μC/cm² of uncancelled charge. Any faces with which it leaves its phase are passed over, so its faces needn't be those that it has at other thicknesses. The bare film that its change counts from is only metastable, 0.24 J/m² over one that has left the phase, in r²SCAN+rVV10.", "r²SCAN+rVV10": 1.95, "r²SCAN": 1.96, "PBEsol": 1.79, "LDA": 1.8}], "agreement": {"margin": 0.05, "all methods": {"on_each_member's_sign": {"agree": 2, "disagree": 0}, "on_each_pair's_order": {"agree": 1, "disagree": 0}}, "r²SCAN against r²SCAN+rVV10": {"on_each_member's_sign": {"agree": 2, "disagree": 0}, "on_each_pair's_order": {"agree": 1, "disagree": 0}, "mean_difference": 0.01, "mean_absolute_difference_as_percent_of_the_mean_size": 0.5, "mean_absolute_difference_in_changes_between_members_as_percent_of_their_mean_size": 0.0}, "PBEsol against r²SCAN+rVV10": {"on_each_member's_sign": {"agree": 2, "disagree": 0}, "on_each_pair's_order": {"agree": 1, "disagree": 0}, "mean_difference": -0.155, "mean_absolute_difference_as_percent_of_the_mean_size": 8.3, "mean_absolute_difference_in_changes_between_members_as_percent_of_their_mean_size": 6.2}, "LDA against r²SCAN+rVV10": {"on_each_member's_sign": {"agree": 2, "disagree": 0}, "on_each_pair's_order": {"agree": 1, "disagree": 0}, "mean_difference": -0.135, "mean_absolute_difference_as_percent_of_the_mean_size": 7.2, "mean_absolute_difference_in_changes_between_members_as_percent_of_their_mean_size": 18.7}}}, {"quantity": "the polar shift in the film's middle, as a percentage of the crystal's", "methods_and_checks": ["Single points, in VASP unless another code is named, on r²SCAN+rVV10 structures that the learned potential PET-MAD searched, at 0 K with static nuclei. One-shot HSE06 is HSE06's energy and levels on r²SCAN+rVV10's orbitals, without self-consistency. It hasn't been checked against measurements. A search with twice the effort, from another seed, found a lower form, by over 0.02 J/m², in 3 of 34 films with an ending or moved ions that keep their phase. The largest gain was 0.09 J/m², or 8% of their mean surface energy. The records give the forms so found, but a film with no such start may have missed as much. With hydrogen on the faces, the levels depend on which of several nearly tied arrangements is lowest. In 33 of our first 94 watered films with several forms, those within 0.1 eV of each other differed by over 0.5 eV in the vacuum's step, and by up to 1.9 eV, or 30% of an ionisation energy."], "members": [{"member": "polar orthorhombic (Pca2₁), (011)", "note": "A film that we count as having left this phase is 0.13 J/m² lower in r²SCAN+rVV10. Its faces have over 11 μC/cm² of uncancelled charge. Any faces with which it leaves its phase are passed over, so its faces needn't be those that it has at other thicknesses. The bare film that its change counts from is only metastable, 0.37 J/m² over one that has left the phase, in r²SCAN+rVV10.", "r²SCAN+rVV10": 60.0}, {"member": "polar orthorhombic (Pca2₁), (101)", "note": "A film that we count as having left this phase is 0.18 J/m² lower in r²SCAN+rVV10. Its faces have over 11 μC/cm² of uncancelled charge. Any faces with which it leaves its phase are passed over, so its faces needn't be those that it has at other thicknesses. The bare film that its change counts from is only metastable, 0.24 J/m² over one that has left the phase, in r²SCAN+rVV10.", "r²SCAN+rVV10": 48.0}, {"member": "polar orthorhombic (Pca2₁), (110)", "r²SCAN+rVV10": 94.0}]}]}